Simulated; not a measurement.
{"film": "amorphous InGaZnO₄ (cooled at 3 K/ps)", "defect": "none", "method": "Plane-wave PAW DFT in VASP 6.6.1, with the potentials In_d, Ga_d_GW, Zn, O and H, at 450 eV, in a periodic amorphous cell of about 72 metal atoms, made self-consistent at the one k-point (¼, ¼, ¼). Each run begins with a rough one in PBEsol, which in a charged cell gives a BRMIX warning, as it starts from neutral atoms. Every run is a single point at a structure that r²SCAN relaxed in our DFT code, in a cell that a learned potential had quenched. r²SCAN and LAK are meta-GGAs, and HSE06 is a screened hybrid. A quadrupole coupling, as NMR sees it, is C_Q = eQV_zz/h, where V_zz is the largest principal value in size of the electric field gradient at the nucleus, with the atoms at rest and no spin. η is that tensor's asymmetry, from 0 to 1, and near 1 the sign of C_Q means little. Q is 2.85783 for ²H, −25.58 for ¹⁷O, 772 for ¹¹⁵In, 107 for ⁷¹Ga and 122 for ⁶⁷Zn, in mb (Pyykkö, Mol. Phys. 116, 1328, 2018), the last good to 8%. The cores are frozen, so their polarisation is left out. Semicore r²SCAN frees the s and p shells under the metals' d shells, with their _sv_GW potentials at 520 eV. In, Ga and Zn count as bonded to O within 2.65, 2.35 and 2.5 Å, and to H within 2.45, 2.2 and 2.25, and H to O within 1.3.", "film's_making": "The film is modelled by 8 cubic, periodic and stoichiometric cells of 168 atoms, with no surface and no hydrogen of their own. A learned potential cooled each from a melt, at 3 K/ps from 1,900 to 700 K, at no pressure. r²SCAN relaxed the cells to zero pressure, though a cube keeps a shear stress of about 1 GPa, and aged them: it put a vacancy (neutral, and +2) or a proton at each O, or a hydride beside each metal atom, relaxed, undid that and relaxed again, and kept any form that was over 0.04 eV lower with no O–O or metal–metal bond. A wider search can still find lower ones. A sputtered or ALD film isn't made so, and its structure may differ.", "known_errors": "Against PySCF's r²SCAN with all electrons in 11 small molecules, the gradients at In, Ga and Zn were on average 10 to 12% too small with the usual potentials, and 2 to 4% with semicore ones, which free the next s and p shells. With either they were about 4% too small at O, and 3% too large at H. In four cells of amorphous InGaZnO₄, semicore potentials raised In's by 10%, Ga's by 9% and Zn's by 4%. No value here is corrected for that. In five defects' cells with the usual potentials, a cutoff of 600 eV or four k-points moved an element's in r²SCAN by under 1% on average. No larger cell was tried, and no second code has repeated a film.", "lab_check": "Against seven measured couplings of Zn, Ga and O in crystalline oxides and hydroxides, r²SCAN's median miss was 20%, which misses our bar of 15%, LAK's 20% and HSE06's 18%. r²SCAN's were 20 to 26% too small at three Ga, 43% at the one Zn, and up to 17% too large at three O. With semicore potentials, which we tried afterwards, its median miss was 18%. We found none at In or H, or in a film.", "series": "Quadrupole couplings: perfect cells of amorphous InGaZnO₄ (cooled at 3 K/ps)", "cell": {"name": "cell 7", "atoms": "In24 Ga24 Zn24 O96", "side_Å": 12.9, "film's_density_g/cm³": 5.88}, "¹¹⁵In": {"columns": "the atom (and its neighbours), its shortest and longest bonds in Å, C_Q in MHz in r²SCAN, LAK, HSE06 and semicore r²SCAN, and η in r²SCAN", "rows": ["0 (5 O) 2.08 2.21 -140 -138 -146 -151 0.71", "1 (5 O) 2.07 2.17 -136 -135 -146 -153 0.51", "2 (6 O) 2.13 2.42 190 188 202 207 0.78", "3 (6 O) 2.08 2.27 -174 -173 -184 -188 0.92", "4 (7 O) 2.14 2.46 -128 -127 -135 -136 0.11", "5 (6 O) 2.02 2.45 179 177 186 180 0.88", "6 (5 O) 2.05 2.22 105 103 112 110 0.49", "7 (6 O) 2.08 2.34 -225 -222 -238 -235 0.34", "8 (6 O) 2.08 2.41 -86 -86 -92 -90 0.48", "9 (6 O) 2.09 2.55 269 266 284 300 0.30", "10 (5 O) 2.09 2.22 130 130 136 150 0.38", "11 (5 O) 2.07 2.21 150 148 158 165 0.55", "12 (6 O) 2.10 2.34 -180 -179 -191 193 0.91", "13 (6 O) 2.10 2.26 188 187 198 215 0.19", "14 (6 O) 2.09 2.37 126 127 131 136 0.85", "15 (5 O) 2.04 2.31 293 289 308 314 0.51", "16 (5 O) 2.13 2.19 94 93 98 115 0.90", "17 (6 O) 2.09 2.28 -169 -168 -179 -177 0.46", "18 (4 O) 2.04 2.19 -311 -309 -332 -334 0.51", "19 (6 O) 2.07 2.30 -152 -152 -162 -164 0.46", "20 (6 O) 2.11 2.39 244 243 256 263 0.26", "21 (5 O) 2.01 2.35 -321 -315 -342 -356 0.52", "22 (5 O) 2.10 2.35 159 155 169 167 0.96", "23 (6 O) 2.11 2.30 -193 -191 -205 -208 0.98"], "mean_size_of_C_Q_MHz": {"all": {"r²SCAN": 181, "LAK": 179, "HSE06": 191, "semicore r²SCAN": 196}, "the 9 with 5 O": {"r²SCAN": 170, "LAK": 167, "HSE06": 179, "semicore r²SCAN": 187}, "the 13 with 6 O": {"r²SCAN": 183, "LAK": 181, "HSE06": 193, "semicore r²SCAN": 197}}}, "⁷¹Ga": {"columns": "the atom (and its neighbours), its shortest and longest bonds in Å, C_Q in MHz in r²SCAN, LAK, HSE06 and semicore r²SCAN, and η in r²SCAN", "rows": ["24 (5 O) 1.83 2.10 -7.3 -7.3 -7.4 -7.3 0.53", "25 (4 O) 1.83 1.92 21.1 21.3 22.0 23.0 0.40", "26 (4 O) 1.83 1.88 -6.0 -6.0 -6.4 -6.4 0.85", "27 (4 O) 1.77 1.94 27.0 27.1 28.2 29.2 0.63", "28 (5 O) 1.83 2.23 -22.9 -23.0 -23.9 -25.0 0.61", "29 (4 O) 1.85 1.95 -13.1 -13.1 -13.8 -14.4 0.82", "30 (4 O) 1.83 1.86 -14.9 -14.8 -15.5 -16.3 0.81", "31 (4 O) 1.82 1.87 13.3 13.2 13.8 14.6 0.64", "32 (4 O) 1.80 1.90 18.1 18.3 18.9 20.1 0.27", "33 (4 O) 1.79 1.88 -17.7 -17.7 -18.5 -19.3 0.86", "34 (5 O) 1.86 2.04 -13.0 -13.1 -13.7 -14.1 0.77", "35 (5 O) 1.80 2.19 19.8 20.1 20.6 20.8 0.75", "36 (5 O) 1.86 2.08 19.5 19.6 20.1 21.9 0.40", "37 (4 O) 1.84 1.98 15.3 15.6 15.9 16.0 0.76", "38 (4 O) 1.79 1.91 -16.4 -16.4 -17.0 -17.7 0.79", "39 (4 O) 1.82 1.91 14.0 14.0 14.5 15.2 0.37", "40 (4 O) 1.80 1.92 20.3 20.4 21.2 22.4 0.56", "41 (4 O) 1.81 1.84 -5.6 -5.6 -5.8 -6.2 0.73", "42 (4 O) 1.82 1.88 23.9 23.9 24.6 26.2 0.16", "43 (5 O) 1.89 1.98 -14.8 -14.7 -15.3 -16.0 0.68", "44 (5 O) 1.86 2.06 -10.5 -10.5 -10.9 -11.4 0.88", "45 (4 O) 1.83 1.86 12.8 12.8 13.3 14.2 0.34", "46 (4 O) 1.82 1.89 15.8 16.0 16.4 17.2 0.76", "47 (4 O) 1.83 1.88 18.4 18.3 19.0 20.0 0.42"], "mean_size_of_C_Q_MHz": {"all": {"r²SCAN": 15.9, "LAK": 16.0, "HSE06": 16.5, "semicore r²SCAN": 17.3}, "the 17 with 4 O": {"r²SCAN": 16.1, "LAK": 16.1, "HSE06": 16.7, "semicore r²SCAN": 17.5}, "the 7 with 5 O": {"r²SCAN": 15.4, "LAK": 15.5, "HSE06": 16.0, "semicore r²SCAN": 16.7}}}, "⁶⁷Zn": {"columns": "the atom (and its neighbours), its shortest and longest bonds in Å, C_Q in MHz in r²SCAN, LAK, HSE06 and semicore r²SCAN, and η in r²SCAN", "rows": ["48 (4 O) 1.98 2.00 -13.4 -13.7 -14.0 -15.0 0.82", "49 (4 O) 1.86 2.05 -21.6 -21.9 -22.4 -22.6 0.51", "50 (4 O) 1.91 2.12 22.7 23.1 23.2 23.7 0.94", "51 (4 O) 1.90 2.08 -23.7 -23.9 -24.8 -24.8 0.65", "52 (4 O) 1.89 2.06 -21.5 -21.8 -22.5 -22.2 0.98", "53 (4 O) 1.95 2.02 9.7 9.9 9.8 9.8 0.78", "54 (4 O) 1.88 2.06 24.6 25.1 25.2 25.4 0.87", "55 (4 O) 1.90 2.27 42.4 43.2 42.8 45.0 0.62", "56 (5 O) 1.97 2.34 8.2 8.5 8.5 8.1 0.65", "57 (4 O) 1.91 2.03 16.9 17.2 17.2 17.4 0.51", "58 (4 O) 1.90 2.12 23.2 23.5 23.5 24.3 0.57", "59 (4 O) 1.93 2.00 -11.7 -11.8 -12.0 -11.9 0.68", "60 (4 O) 1.95 2.06 28.5 29.0 28.8 29.4 0.35", "61 (4 O) 1.85 2.08 -30.6 -30.8 -32.3 -31.8 0.04", "62 (5 O) 1.96 2.21 -23.9 -24.4 -24.5 -23.9 0.51", "63 (5 O) 1.98 2.25 14.2 14.5 14.2 14.7 0.43", "64 (4 O) 1.95 2.05 -18.8 -19.1 -19.4 -19.6 0.96", "65 (4 O) 1.89 2.02 19.6 19.9 20.0 20.0 0.94", "66 (4 O) 1.94 2.09 17.8 18.2 -18.2 18.4 0.98", "67 (4 O) 1.88 2.09 23.2 23.6 23.7 23.7 0.65", "68 (4 O) 1.88 2.16 29.1 29.6 -30.4 -30.1 0.99", "69 (4 O) 1.96 2.01 -17.4 -17.5 -18.1 -17.7 0.21", "70 (4 O) 1.91 2.14 -20.0 -20.2 -20.6 -21.5 0.71", "71 (4 O) 1.94 2.08 22.8 23.4 23.2 24.1 0.12"], "mean_size_of_C_Q_MHz": {"all": {"r²SCAN": 21.1, "LAK": 21.4, "HSE06": 21.6, "semicore r²SCAN": 21.9}, "the 21 with 4 O": {"r²SCAN": 21.9, "LAK": 22.2, "HSE06": 22.5, "semicore r²SCAN": 22.8}, "the 3 with 5 O": {"r²SCAN": 15.4, "LAK": 15.8, "HSE06": 15.7, "semicore r²SCAN": 15.6}}}, "¹⁷O": {"columns": "the atom (and its neighbours), its shortest and longest bonds in Å, C_Q in MHz in r²SCAN, LAK, HSE06 and semicore r²SCAN, and η in r²SCAN", "rows": ["72 (GaZn2) 1.86 1.98 4.49 4.17 4.66 4.50 0.54", "73 (In2Ga) 1.79 2.19 4.84 4.49 5.07 4.84 0.72", "74 (In2GaZn) 1.93 2.24 3.16 3.04 3.27 3.16 0.54", "75 (In3) 2.06 2.10 4.72 4.36 4.96 4.71 0.78", "76 (In2Zn2) 1.97 2.17 1.85 1.65 2.05 1.85 0.58", "77 (In2Ga) 1.81 2.13 4.73 4.27 4.99 4.74 0.48", "78 (InGaZn) 1.84 2.12 -3.55 -3.28 -3.74 -3.56 0.90", "79 (In3Zn) 1.90 2.45 2.85 2.59 3.05 2.85 0.54", "80 (Ga2Zn) 1.85 1.93 3.89 3.56 4.13 3.90 0.22", "81 (InGaZn2) 1.85 2.35 -2.84 -2.68 -2.95 -2.85 0.13", "82 (In2GaZn) 1.95 2.29 -1.87 -1.81 -1.86 -1.86 0.50", "83 (In4) 2.21 2.28 2.57 2.46 2.63 2.56 0.81", "84 (GaZn2) 1.80 1.98 5.41 5.07 5.57 5.41 0.24", "85 (InGaZn) 1.82 2.05 4.76 4.38 4.99 4.76 0.42", "86 (InGaZn) 1.83 2.08 5.78 5.34 6.01 5.79 0.31", "87 (Ga2Zn2) 1.91 2.14 3.31 3.13 3.43 3.31 0.49", "88 (In2Ga) 1.82 2.20 5.36 4.99 5.59 5.37 0.50", "89 (InGaZn2) 1.92 2.13 -2.18 -2.10 -2.23 -2.17 0.88", "90 (In3Ga) 1.95 2.26 2.43 2.25 2.59 2.42 0.63", "91 (GaZn2) 1.82 1.94 5.34 5.04 5.48 5.34 0.49", "92 (InGa2) 1.86 2.11 5.81 5.38 6.08 5.82 0.39", "93 (InZn3) 1.97 2.17 -2.45 -2.26 -2.65 -2.44 0.71", "94 (InGa2Zn) 1.84 2.34 4.23 4.07 4.39 4.23 0.52", "95 (In4Zn) 2.09 2.37 0.75 -0.71 0.80 0.76 0.91", "96 (In2Zn2) 1.90 2.21 -2.79 -2.67 -2.87 -2.77 0.26", "97 (GaZn2) 1.79 2.02 4.77 4.36 4.97 4.78 0.37", "98 (In2Zn) 1.97 2.14 3.79 -3.55 -4.03 3.76 1.00", "99 (In3Zn) 1.97 2.22 1.73 1.59 1.79 1.70 0.54", "100 (InGa2Zn) 1.86 2.23 3.14 2.98 3.23 3.13 0.95", "101 (In2Ga) 1.83 2.15 4.60 4.23 4.86 4.61 0.25", "102 (In2Ga2) 1.88 2.41 -3.96 -3.84 -4.04 -3.96 0.28", "103 (In2Ga) 1.86 2.08 4.72 4.28 5.03 4.73 0.15", "104 (In3Zn) 1.94 2.39 2.34 2.22 2.46 2.33 0.54", "105 (In2Ga) 1.80 2.16 5.17 4.76 5.44 5.18 0.31", "106 (GaZn3) 1.85 2.27 1.93 1.74 2.01 1.94 0.72", "107 (In3Ga) 2.06 2.35 2.90 2.77 3.01 2.89 0.78", "108 (InZn3) 1.96 2.20 -2.04 -1.84 -2.15 -2.04 0.25", "109 (In3Ga) 1.84 2.55 3.59 3.30 3.77 3.61 0.26", "110 (InGa2) 1.87 2.23 6.28 5.92 6.46 6.29 0.58", "111 (InGaZn2) 1.89 2.19 2.89 2.72 3.04 2.90 0.75", "112 (In2Ga) 1.88 2.19 -5.30 -4.97 -5.52 -5.29 0.95", "113 (InGa2) 1.86 2.20 5.74 5.42 5.96 5.75 0.48", "114 (In3Zn) 1.98 2.19 1.23 1.04 1.36 1.23 0.21", "115 (In2Zn2) 1.97 2.19 2.80 2.72 2.87 2.80 0.32", "116 (InGaZn) 1.87 2.09 4.38 4.09 4.55 4.38 0.31", "117 (Ga2Zn) 1.82 1.99 4.91 4.44 5.16 4.93 0.17", "118 (GaZn2) 1.88 2.02 -4.30 -4.15 -4.46 -4.30 0.48", "119 (InGa2Zn) 1.90 2.34 -0.82 -0.77 -0.79 -0.81 0.43", "120 (InZn3) 1.96 2.13 -2.11 -1.98 -2.27 -2.12 0.23", "121 (In2Ga) 1.83 2.12 5.26 4.88 5.50 5.26 0.22", "122 (InGa2) 1.86 2.10 4.78 4.48 4.98 4.78 0.33", "123 (GaZn3) 1.85 2.12 1.46 1.37 1.54 1.47 0.64", "124 (In2Ga) 1.84 2.13 5.13 4.71 5.41 5.13 0.81", "125 (GaZn2) 1.82 1.96 5.23 4.84 5.42 5.23 0.32", "126 (In3Ga) 1.92 2.42 -2.91 -2.75 -3.07 -2.89 0.31", "127 (InGaZn2) 1.88 2.27 -2.94 -2.76 -3.06 -2.95 0.28", "128 (InGaZn2) 1.87 2.20 -2.88 -2.81 -2.95 -2.88 0.88", "129 (InGa2) 1.83 2.21 5.29 4.93 5.47 5.31 0.77", "130 (Ga2Zn) 1.82 1.95 4.77 4.39 4.98 4.77 0.10", "131 (InGa2Zn) 1.93 2.46 -2.65 -2.55 -2.71 -2.65 0.91", "132 (In2Ga) 1.91 2.18 -3.91 -3.75 -4.05 -3.91 0.94", "133 (InGa3) 1.91 2.30 2.71 2.61 2.79 2.73 0.49", "134 (In2Zn) 1.91 2.09 5.38 4.94 5.63 5.37 0.38", "135 (InGa) 1.77 2.01 4.90 4.55 5.10 4.91 0.72", "136 (InGa2Zn) 1.86 2.35 2.91 2.81 2.92 2.92 0.64", "137 (InGaZn2) 1.98 2.22 2.35 2.25 2.43 2.35 0.10", "138 (GaZn2) 1.83 2.02 3.65 3.41 3.80 3.66 0.05", "139 (InGaZn) 1.80 2.10 5.62 5.23 5.80 5.62 0.58", "140 (InGa2) 1.86 2.13 5.92 5.46 6.17 5.93 0.40", "141 (In2Zn2) 2.04 2.19 1.27 1.14 1.42 1.27 0.60", "142 (InGaZn) 1.83 2.21 3.33 3.15 3.41 3.32 0.46", "143 (InGa2) 1.84 2.09 5.87 5.43 6.10 5.88 0.26", "144 (In2Zn2) 1.99 2.15 2.63 2.42 2.82 2.63 0.16", "145 (In2GaZn) 1.88 2.26 -2.41 -2.33 -2.51 -2.42 0.24", "146 (InZn3) 1.94 2.11 -1.86 -1.76 -1.89 -1.85 0.53", "147 (InGaZn2) 1.96 2.21 -2.29 -2.20 -2.32 -2.28 0.71", "148 (In3Zn) 2.03 2.31 -2.79 -2.62 -2.97 -2.79 0.15", "149 (In3Zn) 1.89 2.29 1.19 1.05 1.27 1.20 0.33", "150 (InGaZn) 1.83 2.15 4.27 4.04 4.41 4.27 0.50", "151 (InGa2Zn) 1.84 2.26 2.06 1.91 2.15 2.06 0.66", "152 (In2Ga) 1.82 2.18 4.34 3.95 4.62 4.35 0.68", "153 (In2GaZn) 1.86 2.30 -2.12 -2.03 -2.21 -2.14 0.85", "154 (In2Ga) 1.84 2.18 4.15 3.81 4.40 4.16 0.66", "155 (InGa2) 1.83 2.14 5.59 5.26 5.80 5.60 0.62", "156 (InZn3) 1.99 2.13 2.49 2.36 2.60 2.47 0.85", "157 (Ga2Zn) 1.83 1.93 6.03 5.54 6.24 6.04 0.40", "158 (Ga3) 1.83 1.96 -2.89 -2.72 -3.04 -2.90 0.96", "159 (Ga3) 1.84 1.89 5.06 4.71 5.24 5.08 0.31", "160 (InGaZn) 1.83 2.10 4.83 4.42 5.08 4.83 0.27", "161 (InZn2) 1.90 2.09 4.31 4.07 -4.49 4.31 0.97", "162 (InGaZn) 1.85 2.08 3.73 3.41 3.92 3.73 0.76", "163 (InGaZn2) 1.83 2.31 3.01 2.83 3.15 3.01 0.34", "164 (InGa3) 1.85 2.19 -2.83 -2.66 -2.97 -2.84 0.42", "165 (In3Ga) 1.95 2.34 -2.72 -2.58 -2.80 -2.72 0.10", "166 (Ga2Zn) 1.82 2.00 4.59 4.29 4.77 4.61 0.44", "167 (In2GaZn) 1.90 2.25 4.30 4.09 4.46 4.29 0.69"], "mean_size_of_C_Q_MHz": {"all": {"r²SCAN": 3.66, "LAK": 3.41, "HSE06": 3.81, "semicore r²SCAN": 3.66}, "the 47 with 3 metals": {"r²SCAN": 4.82, "LAK": 4.48, "HSE06": 5.03, "semicore r²SCAN": 4.83}, "the 47 with 4 metals": {"r²SCAN": 2.53, "LAK": 2.39, "HSE06": 2.63, "semicore r²SCAN": 2.53}}}, "run_times": ["r²SCAN ground state, with core levels and field gradients, in VASP (168 atoms): 1,044 s on 16 vCPUs (Intel Xeon).", "LAK ground state, with core levels and field gradients, in VASP (168 atoms): 1,050 s on 16 vCPUs (Intel Xeon).", "HSE06 ground state, with core levels and field gradients, in VASP (168 atoms): 3,461 s on 16 vCPUs (AMD EPYC).", "semicore r²SCAN ground state, with core levels and field gradients, in VASP (168 atoms): 3,295 s on 16 vCPUs (Intel Xeon)."]}